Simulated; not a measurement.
{"formula": "Sc5RuPt4", "space_group": "P4/mmm", "property": "plasma frequency and Fermi velocity", "method": {"name": "r²SCAN", "program": "The DFT code and BoltzTraP2 26.3.1", "known_error": "In our tests on 28 metals, its plasma frequencies missed the measured ones by 13% in the median and were mostly too high, most of all in the magnets Fe and FeSn, at 1.7 and 2.6 times the measured."}, "notes": ["BoltzTraP2 interpolated the bands from 128 irreducible k-points. The sums over the Fermi surface are at 300 K, without spin–orbit coupling. The plasma frequency is Drude's, unscreened. All electrons are taken to have one mean free path λ, which isn't calculated. Correlations that make electrons heavier are left out."], "values": {"plasma_frequency_eV": 5.79, "rms_fermi_velocity_1e5_m_per_s": 7.07, "resistivity_times_mean_free_path_1e-16_ohm_m2": 11.0, "lowest_plasma_frequency_eV": 5.59, "highest_plasma_frequency_eV": 6.16, "resistivity_times_mean_free_path_along_best_axis_1e-16_ohm_m2": 10.5, "resistivity_times_mean_free_path_along_worst_axis_1e-16_ohm_m2": 11.3}, "structure": {"cell": {"a": 3.268, "c": 16.282}, "sites": [["Sc", "1a", 0, 0, 0], ["Sc", "2g", 0, 0, 0.2034], ["Sc", "2g", 0, 0, 0.4058], ["Ru", "1d", 0.5, 0.5, 0.5], ["Pt", "2h", 0.5, 0.5, 0.1026], ["Pt", "2h", 0.5, 0.5, 0.303]], "relaxed_in": "r²SCAN", "starting_structure": "a calculated one from the Alexandria database"}, "ground_state": {"method": "r²SCAN", "program": "dft", "energy_above_hull_meV_per_atom": 15, "magnetic_order": "none"}, "notes_on_the_results": {"notes": ["The plasma frequency is 5.59 eV in the ab plane and 6.16 along c, with a root mean square of 5.79. On their own k-mesh, these sums have 0.45 states per eV and atom at the Fermi level.", "The resistivity times λ is 11.3 × 10⁻¹⁶ Ω m² in the ab plane and 10.5 along c, with a harmonic mean of 11.0."]}, "run_times": {"this_property": ["r²SCAN single point with band energies (10 atoms, 288 k-points, bands at 56 k-points): 21 s on 4 vCPUs (AMD EPYC).", "r²SCAN single point with band energies, 2 runs (10 atoms, 288 k-points): 10 s (bands at 128 k-points) and 22 s (bands at 320 k-points) on 16 vCPUs (AMD EPYC).", "BoltzTraP2, band interpolation and Boltzmann transport, 2 runs (10 atoms): 13 s (8 bands, 56 irreducible k-points) and 17 s (9 bands, 128 irreducible k-points) on 4 vCPUs (AMD EPYC).", "Together these used 12 vCPU-minutes."]}}